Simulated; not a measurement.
{"material": "amorphous Si₈₈La₁₂ oxide", "family": "silicate glasses and oxynitrides", "design": {"base": "Si", "second": "La", "second_percent": 12, "third": null, "third_percent": 0, "fourth": null, "fourth_percent": 0, "nitrogen": 0}, "nominal_atomic_percent": {"La": 4.08, "O": 65.99, "Si": 29.93}, "method": "One cell of this glass, which learned potentials quenched from the melt and DFT then relaxed. One cell's values scatter about the glass's. Springs kept the hot anions from pairing. So fast a quench leaves more disorder than a real glass has, and the composition may really crystallise or unmix. VASP then calculated the cells in r²SCAN+rVV10 at one k-point, without spin. A cell counts as relaxed if no force is over 0.15 eV/Å. A learned potential proposes how the ions follow a strain or a field, and directions in which it slides are pinned. That can leave one cell's modulus a fifth too high. The moduli are Voigt's averages, an upper bound. Neighbours are counted within 1.32 times the cation's usual distance to its three nearest anions, and their means are over the cations. The mean bond length averages each kind of bond's median. The formation energy is from the elements' crystals and molecules, whose runs had their own cutoff and k-meshes, with no correction. The electrons' responses are plain r²SCAN's. The spectrum is of independent electrons on a finer mesh, with the empty bands raised by HSE06's shift. Tauc's line is fitted where α is 30,000 to 200,000 per cm, and no gap is given where it ends well below the cells' lowest transitions. The index is at 633 nm, from ε∞ in a finite field, with that spectrum's dispersion.", "check_against_measurements": {"summary": "Against measurements on dense films and bulk glasses of oxides and oxynitrides, this method's mean error, and its root-mean-square error in a change, were: density 1% low and 5% (45 cases); Young's modulus 18% low and 21% (29 cases); index 1% high and 3% (34 cases); dielectric constant κ 3% low and 37% (76 cases); Tauc gap 13% low and 23% (31 cases, and 1 with no value). Over amorphous materials of all sorts, they were 1% high and 2% for 50 bond lengths, and 1% high and 13% for 53 coordination numbers. No formation energy or thermal conductivity was compared.", "properties": {"density": {"bar": "met", "least_change_taken_as_resolved": "12%"}, "Young's modulus": {"bar": "missed, with an error in a change of 21% (23% among films), against a bar of 11% and 64% for predicting no change", "least_change_taken_as_resolved": "26%"}, "refractive index": {"bar": "missed, with an error in a change of 4.1% among films, against a bar of 3.5% and 19% for predicting no change", "least_change_taken_as_resolved": "7%"}, "dielectric constant κ": {"bar": "missed, with an error in a change of 37% (45% among films), against a bar of 15% and 90% for predicting no change", "least_change_taken_as_resolved": "45%"}, "Tauc gap": {"bar": "missed, with an error in a change of 23%, against a bar of 9% and 39% for predicting no change", "least_change_taken_as_resolved": "26%"}, "mean bond length": {"bar": "missed, with an error in a change of 2.7% among films, against a bar of 2% and 22% for predicting no change", "least_change_taken_as_resolved": "4%"}, "mean coordination number": {"bar": "missed, with an error in a change of 13% (15% among films), against a bar of 10% and 69% for predicting no change", "least_change_taken_as_resolved": "17%"}}}, "atoms_in_the_cell": {"La": 4, "O": 66, "Si": 30}, "density_g_per_cm3": 2.688, "youngs_modulus_gpa": 62.236, "mean_coordination": 4.176, "mean_bond_length_angstrom": 1.747, "formation_energy_ev_per_atom": -3.092, "static_dielectric_constant": 5.304, "refractive_index": 1.523, "tauc_gap_ev": 6.92, "bulk_modulus_gpa": 31.861, "shear_modulus_gpa": 26.496, "electronic_dielectric_constant": 2.295, "hse06_gap_between_levels_at_gamma_ev": 6.41, "failures": [], "structure_from_the_learned_potential": {"cubic_cell_side_angstrom": 11.489, "positions_angstrom": {"La": [[2.05, 8.145, 9.179], [1.224, 1.405, 9.649], [10.034, 0.929, 0.453], [4.467, 7.259, 0.885]], "O": [[6.644, 4.841, 5.968], [8.594, 9.355, 2.52], [5.603, 3.247, 8.346], [0.12, 11.389, 6.158], [0.374, 0.293, 3.524], [1.343, 2.169, 7.574], [5.509, 5.378, 1.502], [6.153, 10.447, 9.91], [10.189, 1.154, 9.502], [5.592, 2.3, 10.761], [1.972, 8.96, 11.201], [7.077, 7.212, 2.262], [7.486, 4.943, 3.458], [3.445, 3.109, 3.287], [3.897, 0.306, 10.314], [4.743, 11.482, 7.904], [10.919, 9.521, 0.336], [2.131, 5.258, 4.118], [4.562, 5.534, 7.448], [8.916, 2.812, 0.336], [7.378, 4.103, 10.078], [11.044, 7.297, 10.46], [10.605, 9.316, 7.449], [5.472, 1.554, 3.221], [0.995, 3.517, 2.498], [3.565, 3.279, 6.686], [8.175, 8.452, 7.402], [7.447, 2.058, 5.019], [1.537, 9.126, 6.817], [7.546, 1.605, 9.162], [3.916, 9.287, 9.18], [4.606, 5.835, 4.749], [9.777, 4.966, 10.357], [2.402, 4.245, 0.256], [1.009, 10.705, 8.692], [1.554, 2.806, 5.019], [3.06, 0.821, 6.025], [2.776, 7.513, 5.327], [8.916, 7.835, 0.438], [3.963, 9.82, 6.012], [8.086, 5.216, 0.897], [3.812, 1.738, 1.094], [1.553, 10.019, 1.959], [8.42, 6.631, 5.365], [9.764, 10.512, 4.543], [9.071, 4.021, 5.386], [9.304, 9.097, 9.685], [10.046, 1.632, 4.756], [3.304, 6.417, 10.452], [3.393, 7.19, 2.764], [8.281, 11.011, 0.038], [3.228, 4.028, 9.223], [6.074, 7.388, 6.307], [0.864, 0.049, 11.488], [8.672, 11.036, 7.983], [0.079, 5.267, 0.739], [6.578, 9.091, 0.669], [5.735, 0.06, 0.709], [0.998, 5.354, 9.773], [7.43, 11.369, 3.604], [7.567, 9.101, 4.947], [9.119, 2.006, 7.154], [0.314, 2.681, 0.048], [3.018, 0.447, 3.168], [5.622, 0.265, 5.492], [1.915, 9.872, 4.401]], "Si": [[10.031, 8.48, 10.972], [1.745, 10.95, 3.235], [8.917, 2.421, 5.615], [4.658, 10.68, 9.304], [3.225, 6.454, 4.168], [4.768, 1.12, 11.455], [6.777, 10.576, 11.409], [4.333, 11.367, 6.354], [0.927, 3.862, 0.919], [6.563, 2.811, 9.573], [2.01, 3.694, 3.749], [7.002, 5.566, 2.037], [8.337, 10.081, 3.935], [6.478, 0.967, 4.335], [8.937, 1.089, 8.492], [3.947, 1.7, 2.71], [7.931, 5.105, 5.008], [4.247, 4.01, 7.943], [2.6, 9.079, 5.587], [11.161, 5.683, 10.715], [8.562, 4.225, 11.198], [0.421, 10.262, 7.284], [9.151, 9.505, 8.135], [2.328, 2.259, 6.35], [7.589, 7.888, 6.009], [5.435, 5.908, 6.127], [2.539, 5.013, 10.322], [1.015, 10.01, 0.438], [7.835, 8.395, 1.484], [10.825, 0.225, 4.776]]}}, "structure_relaxed_by_dft": {"cubic_cell_side_angstrom": 11.487, "positions_angstrom": {"La": [[2.05, 8.154, 9.159], [1.223, 1.411, 9.642], [10.011, 0.919, 0.424], [4.508, 7.16, 0.886]], "O": [[6.656, 4.845, 5.989], [8.545, 9.303, 2.556], [5.593, 3.232, 8.338], [0.126, 11.389, 6.141], [0.386, 0.297, 3.51], [1.321, 2.173, 7.568], [5.533, 5.273, 1.509], [6.15, 10.452, 9.912], [10.184, 1.147, 9.492], [5.588, 2.299, 10.757], [1.945, 8.978, 11.165], [7.03, 7.171, 2.22], [7.517, 4.945, 3.476], [3.451, 3.134, 3.292], [3.887, 0.305, 10.311], [4.749, 0.015, 7.9], [10.916, 9.485, 0.405], [2.129, 5.256, 4.153], [4.548, 5.515, 7.453], [8.878, 2.792, 0.307], [7.356, 4.124, 10.073], [11.026, 7.291, 10.462], [10.607, 9.321, 7.423], [5.492, 1.589, 3.199], [0.998, 3.533, 2.5], [3.557, 3.255, 6.672], [8.181, 8.439, 7.448], [7.469, 2.078, 4.995], [1.556, 9.144, 6.809], [7.548, 1.614, 9.163], [3.915, 9.296, 9.141], [4.618, 5.826, 4.759], [9.782, 4.94, 10.336], [2.401, 4.252, 0.257], [1.009, 10.713, 8.684], [1.544, 2.787, 5.008], [3.032, 0.799, 6.032], [2.793, 7.521, 5.321], [8.877, 7.84, 0.42], [3.991, 9.826, 5.996], [8.126, 5.202, 0.909], [3.802, 1.755, 1.09], [1.597, 10.048, 1.944], [8.412, 6.65, 5.386], [9.762, 10.529, 4.508], [9.093, 4.042, 5.406], [9.36, 9.146, 9.696], [10.065, 1.649, 4.758], [3.316, 6.396, 10.42], [3.414, 7.16, 2.761], [8.268, 10.961, 0.075], [3.21, 3.994, 9.216], [6.067, 7.387, 6.34], [0.816, 0.047, 11.48], [8.665, 11.039, 7.965], [0.08, 5.281, 0.738], [6.537, 9.079, 0.68], [5.718, 0.06, 0.715], [0.994, 5.342, 9.763], [7.41, 11.361, 3.613], [7.564, 9.128, 5.006], [9.113, 2.015, 7.149], [0.304, 2.693, 0.045], [3.044, 0.47, 3.183], [5.609, 0.322, 5.485], [1.939, 9.877, 4.389]], "Si": [[10.029, 8.484, 10.99], [1.773, 10.966, 3.232], [8.931, 2.439, 5.611], [4.658, 10.688, 9.293], [3.235, 6.444, 4.175], [4.757, 1.126, 11.455], [6.754, 10.563, 11.42], [4.336, 11.378, 6.348], [0.923, 3.869, 0.922], [6.556, 2.815, 9.569], [2.008, 3.699, 3.757], [7.022, 5.516, 2.042], [8.318, 10.075, 3.952], [6.482, 0.995, 4.324], [8.929, 1.091, 8.48], [3.959, 1.729, 2.707], [7.944, 5.118, 5.029], [4.234, 3.985, 7.931], [2.622, 9.086, 5.578], [11.156, 5.679, 10.705], [8.557, 4.22, 11.181], [0.428, 10.267, 7.271], [9.166, 9.514, 8.139], [2.309, 2.244, 6.344], [7.58, 7.897, 6.05], [5.436, 5.903, 6.142], [2.535, 4.997, 10.307], [1.004, 10.012, 0.446], [7.799, 8.376, 1.482], [10.833, 0.235, 4.76]]}}, "run_times": ["melt and quench on the learned potential PET-MAD-S 1.6 (with VASP's single points, to correct its pressure), 5 runs (100 atoms): 4,384 to 6,954 s each on 4 vCPUs (AMD EPYC, Intel Xeon).", "r²SCAN+rVV10 relaxation in VASP, 6 runs (100 atoms): 268 to 1,398 s each on 16 vCPUs (AMD EPYC, Intel Xeon).", "r²SCAN response to a field in VASP, 4 runs (100 atoms): 1,085 to 1,683 s each on 16 vCPUs (AMD EPYC, Intel Xeon).", "r²SCAN+rVV10 force constants in VASP, 4 runs (100 atoms): 487 to 1,025 s each on 16 vCPUs (AMD EPYC, Intel Xeon).", "r²SCAN+rVV10 elastic constants in VASP, 6 runs (100 atoms): 761 to 1,522 s each on 16 vCPUs (AMD EPYC, Intel Xeon).", "HSE06 levels in VASP, 4 runs (100 atoms): 164 to 402 s each on 16 vCPUs (AMD EPYC).", "r²SCAN optical spectrum in VASP, 4 runs (100 atoms): 438 to 817 s each on 16 vCPUs (AMD EPYC, Intel Xeon).", "r²SCAN response to a field in VASP (again, by damped steps, as the Born charges had missed their sum rule) (100 atoms): 2,065 s on 16 vCPUs (AMD EPYC).", "melt and quench on the learned potential PET-MAD-S 1.6 (100 atoms): 3,205 s on 4 vCPUs (Intel Xeon)."]}